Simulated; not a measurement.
{"formula": "Mo3Se2S2", "space_group": "P1", "property": "electric field gradients and quadrupole couplings", "method": {"name": "r²SCAN", "program": "dft", "known_error": "In our tests on 74 crystals, none a known magnet or with a U, 83 quadrupole couplings lay typically 10% from the measured ones, but small ones can be far off, and in four salts with nearly degenerate d orbitals Fe's Mössbauer splittings were mostly 1.6 to 3 times too large."}, "notes": ["The gradients are for atoms at rest. Vzz is the tensor's principal value of largest size. A coupling is the size of eQVzz/h, for the isotope's tabulated quadrupole moment Q (Stone, IAEA, INDC(NDS)-0833, 2021). A site's number counts its element's sites in the structure's order.", "The gradients are those of the magnetic state, whose order, uneven filling of the orbitals or slight distortion can give a site a gradient or an asymmetry that the structure's symmetry forbids. Where it makes a site's atoms differ, the largest is given. An NQR line leaves out the hyperfine field of that order, which would split it."], "caution": "Some of these results are doubtful; see the notes after them.", "structure": {"cell": {"a": 6.551, "b": 6.592, "c": 6.627, "alpha": 92.48, "beta": 92.67, "gamma": 92.75}, "sites": [["Mo", "1a", 0, 0, 0], ["Mo", "1a", 0.0531, 0.3858, 0.22], ["Mo", "1a", 0.2285, 0.0477, 0.3633], ["Mo", "1a", 0.6906, 0.1379, 0.182], ["Mo", "1a", 0.8511, 0.799, 0.3268], ["Mo", "1a", 0.9108, 0.1813, 0.5492], ["Se", "1a", 0.0739, 0.8444, 0.6502], ["Se", "1a", 0.2532, 0.3904, 0.5561], ["Se", "1a", 0.3339, 0.2194, 0.0289], ["Se", "1a", 0.6584, 0.7916, 0.9874], ["S", "1a", 0.1705, 0.7325, 0.1691], ["S", "1a", 0.5872, 0.9786, 0.4942], ["S", "1a", 0.7381, 0.4509, 0.3836], ["S", "1a", 0.8532, 0.3167, 0.9019]], "relaxed_in": "r²SCAN", "starting_structure": "a calculated one from the Alexandria database"}, "values": {"sites": {"Mo1": {"Vzz_1e21_V_per_m2": 0.93, "asymmetry": 0.67, "isotope": "95Mo", "quadrupole_coupling_size_MHz": 0.495, "highest_NQR_line_MHz": 0.138}, "Mo2": {"Vzz_1e21_V_per_m2": 3.52, "asymmetry": 0.5, "isotope": "95Mo", "quadrupole_coupling_size_MHz": 1.87, "highest_NQR_line_MHz": 0.537}, "Mo3": {"Vzz_1e21_V_per_m2": -4.68, "asymmetry": 0.72, "isotope": "95Mo", "quadrupole_coupling_size_MHz": 2.49, "highest_NQR_line_MHz": 0.689}, "Mo4": {"Vzz_1e21_V_per_m2": -2.84, "asymmetry": 0.62, "isotope": "95Mo", "quadrupole_coupling_size_MHz": 1.51, "highest_NQR_line_MHz": 0.426}, "Mo5": {"Vzz_1e21_V_per_m2": 4.12, "asymmetry": 0.61, "isotope": "95Mo", "quadrupole_coupling_size_MHz": 2.19, "highest_NQR_line_MHz": 0.618}, "Mo6": {"Vzz_1e21_V_per_m2": 1.84, "asymmetry": 0.6, "isotope": "95Mo", "quadrupole_coupling_size_MHz": 0.981, "highest_NQR_line_MHz": 0.277}, "Se1": {"Vzz_1e21_V_per_m2": -10.4, "asymmetry": 0.71}, "Se2": {"Vzz_1e21_V_per_m2": -3.33, "asymmetry": 0.88}, "Se3": {"Vzz_1e21_V_per_m2": -9.3, "asymmetry": 0.79}, "Se4": {"Vzz_1e21_V_per_m2": -3.76, "asymmetry": 0.76}, "S1": {"Vzz_1e21_V_per_m2": 4.98, "asymmetry": 0.9, "Vzz_axis": "at 60° to its shortest bond (to Mo)", "isotope": "33S", "quadrupole_coupling_size_MHz": 8.35, "highest_NQR_line_MHz": 4.71}, "S2": {"Vzz_1e21_V_per_m2": -3.65, "asymmetry": 0.91, "Vzz_axis": "at 63° to its shortest bond (to Mo)", "isotope": "33S", "quadrupole_coupling_size_MHz": 6.12, "highest_NQR_line_MHz": 3.45}, "S3": {"Vzz_1e21_V_per_m2": 4.71, "asymmetry": 0.93, "Vzz_axis": "at 58° to its shortest bond (to Mo)", "isotope": "33S", "quadrupole_coupling_size_MHz": 7.91, "highest_NQR_line_MHz": 4.48}, "S4": {"Vzz_1e21_V_per_m2": -3.53, "asymmetry": 0.82, "Vzz_axis": "at 47° to its shortest bond (to Mo)", "isotope": "33S", "quadrupole_coupling_size_MHz": 5.92, "highest_NQR_line_MHz": 3.27}}}, "ground_state": {"method": "r²SCAN", "program": "dft", "energy_above_hull_meV_per_atom": 41, "magnetic_order": "antiferromagnetic", "kind_of_order_is_decided_in_this_method": false}, "notes_on_the_results": {"notes": ["By Löwdin's projections, S1's p orbital along the axis of Vzz holds 1.40 electrons, and the two across it 1.50 each on average; S2's p orbital along the axis of Vzz holds 1.54 electrons, and the two across it 1.46 each on average; S3's p orbital along the axis of Vzz holds 1.40 electrons, and the two across it 1.50 each on average. These counts move charge from anions to cations, so they compare only between sites with like neighbours, and to about 0.03 electron. In our tests an imbalance of under 0.2 electron followed the gradient poorly.", "At Mo1, Mo2, Mo3, Mo4, Mo5, Mo6, Se1, Se2, Se3 and Se4, a coarser mesh of k-points may change the gradient by up to a quarter, or by 0.04 × 10²¹ V/m² where it is small.", "Where the asymmetry is near 1, Vzz's sign and axis say little.", "The remaining notes are on the crystal's structure and ground state.", "The magnetic order is undecided, since the lowest states are too close to rank with confidence. DFT often gives a metal weak moments that the real one lacks, so this one's may not be real."]}, "run_times": {"this_property": ["r²SCAN single point with electric field gradients, 2 runs (28 atoms, spin-polarised): 3.9 min (112 k-points) and 13 min (180 k-points) on 16 vCPUs.", "r²SCAN single point (28 atoms, 180 k-points, spin-polarised): 14 min on 16 vCPUs (AMD EPYC).", "Together these used 8.3 vCPU-hours."]}}